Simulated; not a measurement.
{"film": "amorphous silicon oxycarbide with 9% C and no H", "gas": "Cl₂", "method": "Plane-wave PAW DFT in VASP 6.6.1, at Γ, in fixed periodic cells with one neutral molecule or atom of the gas. The learned potential PET-MAD-S 1.6, with D3, proposed the sites and paths, and chose the optimiser's steps. Any structure here was then relaxed on r²SCAN+rVV10's own forces, with a cutoff of 400 eV and VASP's standard PAW datasets for most non-metals. Those settings also gave the vibrations, and leave multiple bonds such as N₂'s about 1% too long. Energies are single points at those structures, with more accurate datasets and a cutoff of 600 eV, in r²SCAN+rVV10, rev-vdW-DF2, PBE0-D3(BJ) and r²SCAN. The last lacks long-range dispersion, and any of them may prefer another site or path than the first's. Spin is assumed to be absent. Energies have no zero-point or thermal term, unless they say so.", "cells": "The film is modelled by 5 periodic cells, with no surface, which were chosen from 12 for a low energy and a wide gap. Each was built from chosen groups, with no dangling bond, by Wooten, Winer and Weaire's bond switching on our own rough springs, at a chosen 2.3 g/cm³, so its chemistry is assumed, and a deposited film has more defects. The learned potential PET-MAD-S 1.6 then relaxed each, with or without a brief anneal, and kept whichever of 50 or more local disturbances lowered it, and r²SCAN+rVV10 relaxed it to zero stress. This case tried 5 of them, with their atoms relaxed again in VASP.", "check_against_measurements": "This case has no verdict of its own. r²SCAN+rVV10's medians, with zero-point energy, were compared with measurements by marks that were set beforehand. For He, Ne, H₂, O₂, Ar and N₂ in plain, melt-quenched amorphous SiO₂ they're 0.07 eV from silica glass's heats of solution on average, and five bind too strongly. That passes the mark of 0.1 eV, but is 64% of their mean size, so it shows little more than that they're small. SiO₂ of ordinary density that was built by bond switching does the same.", "known_errors": "These are in r²SCAN+rVV10, with percentages of the values' mean size. A case's cells scatter by 0.12 eV (33%) on average, as a standard deviation, so a median of five is itself rough. In cells of 22 films, nearly all of light elements, eight k-points, relaxing at the final settings, or single points in a second code (our DFT code) each moved the value by at most 0.006 eV (under 2%) on average, as did eight copies of the cell with one molecule, in the learned potential. A harder search from another seed found a site more than 0.05 eV lower in 1 of 30 cells, by 0.38 eV (57% of that one).", "film_alone": {"atoms_in_a_cell": {"Si": 42, "C": 10, "O": 64}, "density_g_per_cm3": 2.39, "median_gap_at_Γ_eV": {"r²SCAN+rVV10": 5.06, "rev-vdW-DF2": 4.44, "PBE0-D3(BJ)": 6.71, "r²SCAN": 5.12}}, "definitions": "A cell's energy of solution is that of moving one molecule or atom from the vacuum to the lowest site found in that cell, and is negative where it binds. The gas has to stay whole, with no new covalent bond, though it may bind to a metal's ion, and H₂O, NH₃, HF and H₂ to any cation. The potential relaxed it from dozens of starts in each cell, and r²SCAN+rVV10 from the lowest few of those. A real film also has rare sites that cells so small lack, which could hold the first of a gas more tightly. The gas's vibrations are harmonic, with the film held. One whose force constant is negative or under 0.05 eV/Å² is listed as soft, and is raised to that wherever it's used. The film's strain energy is that of its atoms as they stand, with the gas taken away, minus the relaxed film's. Two of the film's atoms count as bonded up to 0.33 Å beyond their covalent radii's sum, but not a metal to a metal, Si or Ge, nor two cations that only share an edge. A bond is listed as broken or made only if their distance also changes by more than 0.5 Å.", "cells_with_a_value": 5, "doubts": ["Some of these results are doubtful; see the notes after them."], "free_gas_in_r²SCAN+rVV10": {"bonds_Å": [1.98], "wavenumbers_per_cm": [560]}, "median_energy_of_solution_eV": {"r²SCAN+rVV10": -0.65, "rev-vdW-DF2": -0.63, "PBE0-D3(BJ)": -0.61, "r²SCAN": -0.24}, "methods_with_dispersion_agree": {"on_the_sign": true, "spread_eV": 0.04, "as_a_percent_of_r²SCAN+rVV10's": 6}, "r²SCAN+rVV10's_median_with_the_gas's_zero-point_energy_eV": -0.63, "by_cell": {"cell 1": {"energy_above_the_free_gas_eV": {"r²SCAN+rVV10": -0.68, "rev-vdW-DF2": -0.64, "PBE0-D3(BJ)": -0.63, "r²SCAN": -0.24}, "r²SCAN+rVV10": {"zero-point_energy_above_the_free_gas's_eV": 0.02, "gas's_wavenumbers_per_cm": [40, 60, 80, 110, 110, 540], "gas's_bonds_Å": [1.989], "nearest_contacts_Å": "Cl···O 2.73, Cl···O 2.78, Cl···O 3.34, Cl···O 3.36, Cl···O 3.36, Cl···O 3.37", "gas's_Bader_charge": -0.02, "from_its_centre_to_the_untouched_film's_nearest_atom_Å": 3.28, "film's_largest_move_Å": "Si 0.02", "film's_strain_energy_eV": 0.01, "film's_bonds_changed": "none", "gas's_atoms_from_its_centre_Å": "Cl -0.13 -0.99 0.01; Cl 0.13 0.99 -0.01", "film's_atoms_within_4_Å_of_that_centre": "O 2.48 -0.02 -2.16; O -2.92 0.42 -1.52; O 2.50 -1.46 2.27; O 0.11 3.70 -0.31; O -2.97 2.17 0.54; O -0.78 -3.69 0.01; O -1.65 -0.71 -3.37; O 3.82 0.71 0.04; Si 3.54 1.01 -1.53"}}, "cell 2": {"energy_above_the_free_gas_eV": {"r²SCAN+rVV10": -0.57, "rev-vdW-DF2": -0.56, "PBE0-D3(BJ)": -0.58, "r²SCAN": -0.19}, "r²SCAN+rVV10": {"zero-point_energy_above_the_free_gas's_eV": 0.01, "gas's_wavenumbers_per_cm": [20, 30, 40, 60, 80, 550], "gas's_bonds_Å": [1.984], "nearest_contacts_Å": "Cl···O 3.22, Cl···O 3.22, Cl···O 3.26, Cl···O 3.45, Cl···O 3.49, Cl···O 3.58", "gas's_Bader_charge": 0.01, "from_its_centre_to_the_untouched_film's_nearest_atom_Å": 3.19, "film's_largest_move_Å": "O 0.02", "film's_strain_energy_eV": 0.0, "film's_bonds_changed": "none", "gas's_atoms_from_its_centre_Å": "Cl -0.48 -0.85 -0.20; Cl 0.48 0.85 0.20", "film's_atoms_within_4_Å_of_that_centre": "O -1.92 1.85 -1.78; O -1.55 -0.32 3.17; O 1.05 0.26 3.55; O 1.78 -0.80 -3.17; O -0.12 1.07 -3.80; O 0.02 -3.12 -2.43; Si -0.48 0.68 3.91"}}, "cell 3": {"energy_above_the_free_gas_eV": {"r²SCAN+rVV10": -0.6, "rev-vdW-DF2": -0.56, "PBE0-D3(BJ)": -0.58, "r²SCAN": -0.24}, "r²SCAN+rVV10": {"zero-point_energy_above_the_free_gas's_eV": 0.02, "gas's_wavenumbers_per_cm": [40, 50, 60, 80, 100, 540], "gas's_bonds_Å": [1.988], "nearest_contacts_Å": "Cl···O 2.76, Cl···O 3.41, Cl···O 3.42, Cl···O 3.44, Cl···Si 3.45, Cl···O 3.45", "gas's_Bader_charge": 0.0, "from_its_centre_to_the_untouched_film's_nearest_atom_Å": 3.33, "film's_largest_move_Å": "O 0.02", "film's_strain_energy_eV": 0.01, "film's_bonds_changed": "none", "gas's_atoms_from_its_centre_Å": "Cl -0.97 0.13 0.19; Cl 0.97 -0.13 -0.19", "film's_atoms_within_4_Å_of_that_centre": "O 0.69 3.17 0.72; O -0.65 -3.08 1.31; O -0.26 0.18 -3.43; O -3.54 0.07 1.19; Si 2.21 3.06 0.16; O 2.46 2.73 -1.41; O -1.85 -1.21 3.27; Si -1.87 -2.59 2.33; O 3.23 2.11 1.01"}}, "cell 4": {"energy_above_the_free_gas_eV": {"r²SCAN+rVV10": -0.65, "rev-vdW-DF2": -0.63, "PBE0-D3(BJ)": -0.61, "r²SCAN": -0.24}, "r²SCAN+rVV10": {"zero-point_energy_above_the_free_gas's_eV": 0.02, "gas's_wavenumbers_per_cm": [40, 50, 70, 100, 120, 530], "gas's_bonds_Å": [1.992], "nearest_contacts_Å": "Cl···O 2.71, Cl···O 2.87, Cl···O 3.25, Cl···O 3.28, Cl···O 3.33, Cl···O 3.34", "gas's_Bader_charge": -0.02, "from_its_centre_to_the_untouched_film's_nearest_atom_Å": 3.08, "film's_largest_move_Å": "O 0.04", "film's_strain_energy_eV": 0.01, "film's_bonds_changed": "none", "gas's_atoms_from_its_centre_Å": "Cl -0.47 0.23 0.85; Cl 0.47 -0.23 -0.85", "film's_atoms_within_4_Å_of_that_centre": "O 0.08 -2.97 0.88; O -3.46 0.19 -0.96; O -1.79 0.45 3.21; O 1.85 -1.87 -2.75; O 1.48 0.83 3.49; O 0.01 3.97 -0.38; Si -0.33 -3.13 2.46"}}, "cell 5": {"energy_above_the_free_gas_eV": {"r²SCAN+rVV10": -0.66, "rev-vdW-DF2": -0.64, "PBE0-D3(BJ)": -0.64, "r²SCAN": -0.23}, "r²SCAN+rVV10": {"zero-point_energy_above_the_free_gas's_eV": 0.02, "gas's_wavenumbers_per_cm": [30, 50, 60, 70, 90, 540], "gas's_bonds_Å": [1.986], "nearest_contacts_Å": "Cl···O 3.04, Cl···O 3.09, Cl···O 3.33, Cl···O 3.38, Cl···O 3.39, Cl···O 3.39", "gas's_Bader_charge": 0.0, "from_its_centre_to_the_untouched_film's_nearest_atom_Å": 3.26, "film's_largest_move_Å": "O 0.05", "film's_strain_energy_eV": 0.01, "film's_bonds_changed": "none", "gas's_atoms_from_its_centre_Å": "Cl 0.74 -0.45 0.47; Cl -0.74 0.45 -0.47", "film's_atoms_within_4_Å_of_that_centre": "O -2.32 -0.89 2.14; O 1.37 -0.22 -3.04; O 0.50 3.61 0.79; O 0.50 2.17 3.04; O -1.41 2.00 -3.07; O -0.34 -2.16 -3.28; O 2.98 1.73 -1.98"}}}, "notes_on_the_results": {"doubts": ["The gas broke up or bonded to the film in 94 of the learned potential's 698 relaxations to a site. Those runs are left out. Many starts force it into tight places, so that share isn't a likelihood. Such a reaction could hold it more tightly, or carry it through in another form."]}, "run_times": ["r²SCAN+rVV10 relaxation and vibrations of the free gas, in VASP (2 atoms): 328 s on 16 vCPUs (AMD EPYC).", "single points in r²SCAN+rVV10, then rev-vdW-DF2, then r²SCAN, then PBE0-D3(BJ), in VASP, 15 runs (2 to 118 atoms): 321 to 1,740 s each on 16 vCPUs (AMD EPYC, Intel Xeon).", "r²SCAN+rVV10 relaxation of the film alone, in VASP, 7 runs (116 atoms): 166 to 425 s each on 16 vCPUs (AMD EPYC, Intel Xeon).", "the search for sites and paths with the learned potential PET-MAD-S 1.6, 5 runs (118 atoms): 1,208 to 6,648 s each on 16 vCPUs (AMD EPYC).", "r²SCAN+rVV10 relaxation of the gas at a site, in VASP, 19 runs (118 atoms): 156 to 668 s each on 16 vCPUs (AMD EPYC, Intel Xeon).", "single points in r²SCAN+rVV10, in VASP, 9 runs (116 atoms): 235 to 476 s each on 16 vCPUs (AMD EPYC, Intel Xeon).", "r²SCAN+rVV10 vibrations of the gas in the held film, in VASP, 9 runs (118 atoms): 634 to 1,466 s each on 16 vCPUs (AMD EPYC, Intel Xeon).", "r²SCAN+rVV10 search for the saddle at a top, in VASP, 14 runs (118 atoms): 414 to 1,850 s each on 16 vCPUs (AMD EPYC, Intel Xeon).", "r²SCAN+rVV10 relaxations from both sides of the highest top, in VASP, 4 runs (118 atoms): 1,003 to 1,932 s each on 16 vCPUs (AMD EPYC, Intel Xeon)."]}